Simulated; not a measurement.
{"formula": "Nb2MoO6", "space_group": "C2/m", "property": "band gap", "method": {"name": "HSE06, without phonons or spin–orbit coupling", "program": "dft", "known_error": "In our one test on a magnet of a 4d or 5d metal HSE06's gap was about 2 eV wider than the measured one, and in 44 magnetic insulators of 3d metals it missed by 0.7 eV on average."}, "notes": ["Those differ slightly, which adds to the error of any difference between the runs, and can by itself fail a check.", "The least direct gap is taken within one spin.", "Whether the gap is direct is judged in the zone of the magnetic cell, which is 4 times as large as the crystal's primitive cell and folds its bands.", "An atomic sphere holds only a third to three quarters of a 4d or 5d ion's spin.", "The remaining notes are on the crystal's structure and ground state.", "The gap in r²SCAN+U may be too narrow, but a U on Mo or W can also open a gap in a crystal that is really a metal.", "r²SCAN+U can choose the wrong magnetic order, or give one to a crystal that really has none."], "caution": "Some of these results are doubtful; see the notes after them.", "values": {"band_gap_eV": 0.69, "gap_type": "indirect", "least_direct_gap_eV": 0.79, "sizes_of_the_largest_moments_within_atomic_spheres_μB": {"Mo": 1.59, "Nb": 0.31}}, "structure": {"cell": {"a": 15.665, "b": 3.231, "c": 4.005, "beta": 104.56}, "sites": [["Nb", "4i", 0.3292, 0, 0.3425], ["Mo", "2a", 0, 0, 0], ["O", "4i", 0.1139, 0, 0.8097], ["O", "4i", 0.2671, 0, 0.754], ["O", "4i", 0.4355, 0, 0.7101]], "relaxed_in": "r²SCAN+U (U = 2.7 eV on Mo)", "starting_structure": "a calculated one from the Alexandria database"}, "ground_state": {"method": "r²SCAN+U", "program": "dft", "energy_above_hull_meV_per_atom": 85, "band_gap_eV": 0.16, "magnetic_order": "ferrimagnetic"}, "notes_on_the_results": {"notes": ["Both edges belong to the minority spin.", "HSE06 can hold up moments and open a false gap in a compound of a 4d or 5d metal that is really a metal, as many ruthenates and molybdates are.", "The remaining notes are on the crystal's structure and ground state.", "The lowest calculated mixture of competing phases rests on the fitted energy of Mo, with which that metal's compounds are usually off by 0.1 eV for each of its atoms, and seldom by over 0.3. Alloys and other metal-rich compounds of Mo are left out in r²SCAN+U, and one of them might lower the mixture.", "A distortion to a lower symmetry shifts atoms by up to 0.08 Å, which is averaged out in the structure that is given.", "A U works against bonds between atoms of Mo or W, and favours moments in their place: in our tests with r²SCAN, it removed the pairs of MoO₂'s measured structure, and took the real La₂Mo₂O₇ from 9 to 67 meV per atom above the hull. Here such atoms have moments and lie near enough to bond, so those moments, the structure and any gap may be false, and the crystal may seem more stable than it is."]}, "run_times": {"this_property": ["HSE06 single point with band energies, 3 runs (36 atoms, 3×3×3 k-mesh, spin-polarised): from 3.8 min (bands at 14 k-points) to 4.3 min (bands at 15 k-points) on 16 vCPUs (AMD EPYC), summing to 12 min.", "PBEsol+U single point, 2 runs (36 atoms, 8 k-points, spin-polarised): 13 to 17 s each on 4 vCPUs (AMD EPYC).", "PBEsol+U search for the lowest filling of the orbitals (36 atoms, 8 k-points, spin-polarised, light settings): 4.6 min on 4 vCPUs (AMD EPYC).", "HSE06 single point with band energies (36 atoms, 3×3×3 k-mesh, bands at 12 k-points, spin-polarised): 27 min on 16 vCPUs (AMD EPYC).", "Together these used 11 vCPU-hours."]}}